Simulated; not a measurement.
{"formula": "AgPdCl2F4", "space_group": "P-1", "property": "Bader charges", "method": {"name": "r²SCAN, with Bader's analysis of the density", "program": "our DFT code", "known_error": "In our tests on over 100 crystals, our DFT code's and VASP's mean charges of an element differed by 0.01 e in the median, and by about 0.3 e at most, in perchlorates, where our DFT code's match a calculation with all the electrons."}, "notes": ["A Bader charge is not an oxidation state: in a salt it's usually smaller, and in an alloy it also counts how the atoms share the space.", "Our own script averages the atoms' charges, and gives any maximum of the density on a bond between two like atoms of a non-metal or metalloid to those atoms.", "Electrons between the atoms, as in an electride, count as an atom's unless the density has a maximum there.", "The remaining notes are on the crystal's structure and ground state.", "Without a U, r²SCAN can turn an insulating oxide or halide with moments into a metal.", "r²SCAN can give a metal moments that are too large, or that the real one lacks, and can choose the wrong order."], "caution": "The crystal's structure or ground state is in some doubt; see the notes after the results.", "structure": {"cell": {"a": 4.936, "b": 5.618, "c": 5.629, "alpha": 69.83, "beta": 64.78, "gamma": 68.21}, "sites": [["Ag", "1a", 0, 0, 0], ["Pd", "1h", 0.5, 0.5, 0.5], ["Cl", "2i", 0.5026, 0.7492, 0.75], ["F", "2i", 0.1825, 0.3553, 0.806], ["F", "2i", 0.1928, 0.7848, 0.3709]], "relaxed_in": "r²SCAN", "starting_structure": "a calculated one, made by putting other elements into a structure from the Materials Project or the Crystallography Open Database and relaxing it with the learned potential PET-OMat"}, "values": {"mean_charges_e": {"Ag": 1.12, "Pd": 1.61, "Cl": -0.21, "F": -0.58}, "mean_basin_volumes_Å3": {"Ag": 16.4, "Pd": 11.2, "Cl": 23.1, "F": 13.5}}, "ground_state": {"method": "r²SCAN", "program": "our DFT code", "energy_above_hull_meV_per_atom": 34, "magnetic_order": "ferromagnetic", "kind_of_order_is_decided_in_this_method": false}, "notes_on_the_results": {"notes": ["The remaining notes are on the crystal's structure and ground state.", "The magnetic order is undecided, since the lowest states are too close to rank with confidence."]}, "run_times": {"this_property": ["Our DFT code, r²SCAN single point with Bader charges (8 atoms, 800 k-points, spin-polarised): 49 s on 16 vCPUs (AMD EPYC)."]}}